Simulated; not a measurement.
{"formula": "RbLiZn2O3", "space_group": "P4_2/mnm", "property": "phonon spectrum", "method": {"name": "harmonic phonons by finite displacements in r²SCAN", "program": "The DFT code for the forces and phonopy 4.13 for the interpolation, with our own scripts for the force constants and sums", "known_error": "In our tests of r²SCAN on insulators without moments, the highest optical frequency at Γ, without any longitudinal shift, was typically 1.3% from the measured one (91 crystals) and the entropy at 298 K 1.2% (62), with nine in ten within about 6 and 4%, but one soft polar mode was 30% too low."}, "notes": ["The force constants are from frozen waves at 6 distinct wavevectors, on a superlattice that is at least 6 Å across.", "The LO–TO splitting is from Born charges and ε∞ found by perturbation theory with r²SCAN.", "The optical frequencies at Γ are without the shift of the longitudinal modes.", "On a superlattice under 10 Å across the displacements may be off by 5% or more, since it has few of the long waves on which they rest.", "The sums over the modes are given whether or not the crystal survives to each temperature, and leave out anharmonicity and thermal expansion.", "An instability between the calculated wavevectors could be missed, as could a weak one to a uniform strain.", "The Debye temperature is that of a Debye spectrum with the same mean frequency, and can lie far from the usual one, which rests on the sound waves.", "The dispersion's lines are in the reciprocal axes of the conventional cell, and run from Γ up to the wave that doubles the primitive cell. A point with * is interpolated, which is least sure for the lowest branches, and can make a real mode imaginary. At ζ = 0 the longitudinal modes have their shift for that direction. On a superlattice under 10 Å across, a low mode with * can be off by half or more, as one was in our test of HfVGe.", "The remaining notes are on the crystal's structure and ground state.", "The gap in r²SCAN is typically 20 to 30% too narrow, by our tests."], "structure": {"cell": {"a": 10.308, "c": 3.419}, "sites": [["Rb", "4f", 0.1095, 0.1095, 0], ["Li", "4g", 0.2015, 0.7985, 0], ["Zn", "8i", 0.1718, 0.4271, 0], ["O", "4f", 0.3583, 0.3583, 0], ["O", "8i", 0.1545, 0.6143, 0]], "relaxed_in": "r²SCAN", "starting_structure": "a measured one from the Crystallography Open Database"}, "values": {"has_imaginary_modes": false, "highest_frequency_cm-1": 635, "optical_frequencies_at_gamma_cm-1": [50, 50, 61, 62, 69, 75, 80, 80, 86, 86, 92, 95, 95, 97, 109, 110, 126, 127, 130, 130, 134, 134, 135, 144, 146, 147, 162, 166, 181, 181, 192, 192, 206, 251, 251, 258, 271, 272, 272, 273, 274, 295, 295, 299, 310, 310, 317, 329, 351, 371, 398, 398, 401, 406, 412, 426, 426, 430, 430, 450, 452, 452, 454, 454, 494, 508, 526, 526, 531, 531, 572, 572, 572, 573, 574, 575, 575, 599, 599, 606, 610], "highest_longitudinal_frequency_at_gamma_cm-1": 635, "frequencies_at_zone_boundary_cm-1": {"X": [39, 39, 44, 44, 55, 55, 67, 67, 76, 76, 80, 80, 86, 86, 96, 96, 104, 104, 117, 117, 123, 123, 133, 133, 141, 141, 141, 141, 152, 152, 174, 174, 193, 193, 201, 201, 254, 254, 266, 266, 272, 272, 273, 273, 297, 297, 301, 301, 334, 334, 341, 341, 388, 388, 403, 403, 415, 415, 428, 428, 428, 428, 452, 452, 452, 452, 480, 480, 515, 515, 529, 529, 572, 572, 573, 573, 573, 573, 590, 590, 602, 602, 612, 612], "M": [45, 45, 46, 46, 55, 55, 67, 67, 76, 76, 86, 86, 89, 89, 103, 103, 104, 104, 110, 110, 121, 121, 130, 130, 136, 136, 137, 137, 158, 158, 171, 171, 195, 195, 203, 203, 253, 253, 269, 269, 272, 272, 272, 272, 284, 284, 306, 306, 343, 343, 348, 348, 384, 384, 403, 403, 414, 414, 426, 426, 430, 430, 452, 452, 463, 463, 474, 474, 517, 517, 519, 519, 572, 572, 572, 572, 586, 586, 586, 586, 598, 598, 614, 614], "R": [70, 70, 80, 80, 85, 85, 101, 101, 109, 109, 119, 119, 123, 123, 124, 124, 129, 129, 132, 132, 147, 147, 152, 152, 158, 158, 159, 159, 186, 186, 186, 186, 212, 212, 213, 213, 281, 281, 291, 291, 298, 298, 305, 305, 315, 315, 322, 322, 337, 337, 341, 341, 386, 386, 386, 386, 440, 440, 440, 440, 479, 479, 482, 482, 501, 501, 506, 506, 511, 511, 511, 511, 540, 540, 554, 554, 555, 555, 569, 569, 601, 601, 602, 602], "A": [70, 70, 81, 81, 85, 85, 99, 99, 114, 114, 116, 116, 122, 122, 125, 125, 128, 128, 132, 132, 146, 146, 154, 154, 156, 156, 160, 160, 182, 182, 193, 193, 211, 211, 212, 212, 284, 284, 291, 291, 297, 297, 305, 305, 311, 311, 323, 323, 335, 335, 343, 343, 384, 384, 389, 389, 439, 439, 442, 442, 476, 476, 488, 488, 492, 492, 502, 502, 513, 513, 516, 516, 542, 542, 552, 552, 556, 556, 567, 567, 601, 601, 602, 602], "Z": [71, 71, 78, 78, 86, 86, 106, 106, 106, 106, 112, 112, 121, 121, 126, 126, 130, 130, 139, 139, 141, 141, 154, 154, 155, 155, 161, 161, 182, 182, 187, 187, 212, 212, 214, 214, 278, 278, 292, 292, 295, 295, 307, 307, 316, 316, 323, 323, 335, 335, 343, 343, 384, 384, 387, 387, 440, 440, 440, 440, 475, 475, 494, 494, 494, 494, 509, 509, 510, 510, 510, 510, 537, 537, 553, 553, 557, 557, 570, 570, 600, 600, 601, 601]}, "dispersion_cm-1": {"(ζ, 0, 0)": {"ζ = 0": [0, 0, 0, 50, 50, 61, 62, 69, 75, 80, 81, 86, 86, 92, 95, 97, 97, 109, 110, 126, 127, 130, 130, 134, 135, 139, 144, 146, 147, 162, 166, 181, 182, 192, 201, 206, 251, 258, 260, 271, 272, 272, 273, 274, 295, 299, 299, 310, 317, 329, 344, 351, 371, 398, 401, 406, 412, 423, 426, 426, 430, 430, 450, 452, 454, 454, 464, 494, 508, 526, 531, 531, 569, 573, 573, 573, 573, 574, 575, 598, 599, 606, 610, 616], "ζ = 1/4*": [22, 23, 39, 48, 51, 60, 62, 68, 75, 77, 79, 81, 88, 89, 97, 99, 105, 106, 115, 118, 125, 128, 129, 134, 135, 138, 145, 145, 149, 157, 169, 179, 185, 195, 199, 205, 252, 256, 262, 271, 272, 272, 272, 273, 297, 298, 300, 305, 325, 332, 341, 349, 376, 396, 401, 405, 413, 420, 427, 427, 430, 430, 451, 452, 453, 453, 469, 490, 510, 525, 527, 531, 572, 573, 573, 573, 573, 574, 579, 597, 599, 607, 609, 615], "ζ = 1/2": [39, 39, 44, 44, 55, 55, 67, 67, 76, 76, 80, 80, 86, 86, 96, 96, 104, 104, 117, 117, 123, 123, 133, 133, 141, 141, 141, 141, 152, 152, 174, 174, 193, 193, 201, 201, 254, 254, 266, 266, 272, 272, 273, 273, 297, 297, 301, 301, 334, 334, 341, 341, 388, 388, 403, 403, 415, 415, 428, 428, 428, 428, 452, 452, 452, 452, 480, 480, 515, 515, 529, 529, 572, 572, 573, 573, 573, 573, 590, 590, 602, 602, 612, 612]}, "(ζ, ζ, 0)": {"ζ = 0": [0, 0, 0, 50, 50, 61, 62, 69, 75, 80, 81, 86, 86, 92, 95, 97, 97, 109, 110, 126, 127, 130, 130, 134, 135, 139, 144, 146, 147, 162, 166, 181, 182, 192, 201, 206, 251, 258, 260, 271, 272, 272, 273, 274, 295, 299, 299, 310, 317, 329, 344, 351, 371, 398, 401, 406, 412, 423, 426, 426, 430, 430, 450, 452, 454, 454, 464, 494, 508, 526, 531, 531, 569, 573, 573, 573, 573, 574, 575, 598, 599, 606, 610, 616], "ζ = 1/4*": [26, 30, 47, 52, 58, 58, 59, 69, 72, 75, 80, 80, 87, 92, 92, 100, 101, 110, 118, 119, 121, 127, 129, 130, 134, 135, 143, 146, 151, 158, 170, 178, 188, 193, 202, 205, 251, 256, 265, 270, 272, 272, 272, 273, 289, 293, 304, 305, 331, 335, 345, 350, 378, 392, 402, 404, 413, 418, 426, 428, 428, 430, 451, 453, 455, 456, 469, 487, 511, 522, 523, 527, 573, 573, 573, 573, 577, 580, 580, 595, 596, 606, 609, 616], "ζ = 1/2": [45, 45, 46, 46, 55, 55, 67, 67, 76, 76, 86, 86, 89, 89, 103, 103, 104, 104, 110, 110, 121, 121, 130, 130, 136, 136, 137, 137, 158, 158, 171, 171, 195, 195, 203, 203, 253, 253, 269, 269, 272, 272, 272, 272, 284, 284, 306, 306, 343, 343, 348, 348, 384, 384, 403, 403, 414, 414, 426, 426, 430, 430, 452, 452, 463, 463, 474, 474, 517, 517, 519, 519, 572, 572, 572, 572, 586, 586, 586, 586, 598, 598, 614, 614]}, "(0, 0, ζ)": {"ζ = 0": [0, 0, 0, 50, 50, 61, 62, 69, 80, 80, 83, 86, 86, 92, 95, 95, 97, 109, 110, 126, 127, 130, 130, 134, 134, 135, 144, 146, 147, 162, 166, 181, 181, 192, 192, 206, 251, 251, 258, 271, 272, 272, 274, 292, 295, 295, 299, 310, 310, 317, 329, 351, 371, 398, 398, 401, 412, 426, 426, 430, 430, 450, 452, 452, 454, 454, 494, 499, 508, 526, 526, 531, 531, 573, 573, 573, 574, 575, 575, 599, 599, 606, 610, 635], "ζ = 1/4*": [62, 62, 71, 75, 81, 81, 84, 84, 95, 99, 101, 107, 107, 111, 111, 114, 114, 117, 119, 128, 133, 137, 137, 144, 146, 152, 162, 162, 180, 181, 181, 194, 194, 194, 195, 199, 262, 262, 269, 275, 285, 292, 292, 305, 311, 311, 319, 320, 320, 325, 331, 348, 375, 384, 385, 385, 433, 434, 434, 447, 463, 463, 465, 468, 468, 477, 490, 503, 507, 518, 518, 527, 534, 551, 554, 554, 565, 572, 572, 593, 603, 603, 606, 620], "ζ = 1/2": [71, 71, 78, 78, 86, 86, 106, 106, 106, 106, 112, 112, 121, 121, 126, 126, 130, 130, 139, 139, 141, 141, 154, 154, 155, 155, 161, 161, 182, 182, 187, 187, 212, 212, 214, 214, 278, 278, 292, 292, 295, 295, 307, 307, 316, 316, 323, 323, 335, 335, 343, 343, 384, 384, 387, 387, 440, 440, 440, 440, 475, 475, 494, 494, 494, 494, 509, 509, 510, 510, 510, 510, 537, 537, 553, 553, 557, 557, 570, 570, 600, 600, 601, 601]}}, "density_of_states": {"bin_width_cm-1": 40, "percent_of_modes": [0, 7, 12, 13, 8, 2, 4, 9, 5, 5, 5, 6, 7, 5, 6, 5]}, "mean_frequency_cm-1": 303, "mean_frequency_by_element_cm-1": {"Rb": 96, "Li": 484, "Zn": 184, "O": 391}, "debye_temperature_of_the_mean_frequency_K": 582, "widest_gap_cm-1": 36, "branch_groups": [{"branches": 36, "range_cm-1": [0, 215], "kinetic_energy_percent": {"Zn": 54, "Rb": 33, "O": 11}}, {"branches": 16, "range_cm-1": [251, 352], "kinetic_energy_percent": {"O": 72, "Zn": 17, "Li": 11}}, {"branches": 4, "range_cm-1": [371, 406], "kinetic_energy_percent": {"O": 87}}, {"branches": 28, "range_cm-1": [412, 635], "kinetic_energy_percent": {"O": 60, "Li": 35}}], "zero_point_energy_meV_per_atom": 56.4, "vibrational_free_energy_meV_per_atom": {"50 K": 56, "100 K": 54, "200 K": 42, "298 K": 21, "600 K": -78, "1000 K": -268}, "vibrational_entropy_J_per_K_mol_atoms": {"50 K": 2.1, "100 K": 6.9, "200 K": 16.1, "298 K": 23.5, "600 K": 39.0, "1000 K": 51.3}, "isochoric_heat_capacity_J_per_K_mol_atoms": {"50 K": 4.4, "100 K": 9.7, "200 K": 16.8, "298 K": 20.3, "600 K": 23.6, "1000 K": 24.4}, "isochoric_specific_heat_at_298_K_J_per_g_K": 0.523, "mean_on_site_force_constant_N_per_m": {"Rb": 53, "Li": 101, "Zn": 172, "O": 162}, "rms_displacement_along_one_axis_at_298_K_Å": {"Rb": 0.113, "Li": 0.1, "Zn": 0.085, "O": 0.089}, "rms_displacement_along_one_axis_at_0_K_Å": {"Rb": 0.048, "Li": 0.075, "Zn": 0.042, "O": 0.058}, "rms_displacement_by_axis_at_298_K_Å": {"Rb": {"c": 0.117, "perpendicular to c": 0.111}, "Li": {"c": 0.094, "perpendicular to c": 0.104}, "Zn": {"c": 0.081, "perpendicular to c": 0.087}, "O": {"c": 0.083, "perpendicular to c": 0.091}}}, "ground_state": {"method": "r²SCAN", "program": "dft", "energy_above_hull_meV_per_atom": 0, "magnetic_order": "none"}, "notes_on_the_results": {"notes": ["The zone's boundary is listed only where a wave doubles the cell. The softest mode there has 58% of its kinetic energy on Rb, 30% on Zn and 11% on O, and moves the atoms mostly along c. Rb moves furthest."]}, "run_times": {"this_property": ["r²SCAN single point (28 atoms, 48 k-points): 20 s on 4 vCPUs (AMD EPYC).", "r²SCAN single point, 59 runs: from 12 s (28 atoms, 48 k-points) to 40 s (56 atoms, 24 k-points) on 16 vCPUs, summing to 22 min.", "r²SCAN DFPT permittivity and Born charges with their ground state (28 atoms, 40 k-points, further k-points of its own for the field's response): 26 s on 16 vCPUs (AMD EPYC).", "phonopy, phonon spectrum and thermal properties from given force constants (28 atoms): 4 s on 4 vCPUs (AMD EPYC).", "phonopy, phonon density of states from given force constants (28 atoms): 2 s on 4 vCPUs (AMD EPYC).", "phonopy, phonon dispersion from given force constants (28 atoms): 2 s on 4 vCPUs (AMD EPYC).", "Together these used 6.1 vCPU-hours."]}}